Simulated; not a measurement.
{"formula": "CrTiTaO6", "space_group": "P-31c", "property": "altermagnetism and spin splitting", "method": {"name": "r²SCAN+U (U = 1 eV on Cr and 1.4 eV on Ti)", "program": "dft", "known_error": "Its classing of a given order agreed with a second analysis for all 137 antiferromagnets in our tests, and r²SCAN overstated the largest splitting by 40% in the one metal that we set against photoemission (Yang et al., arXiv:2405.12575)."}, "notes": ["In the calculated order, spins are opposed in all of the Cr–Cr pairs at 4.32 Å and in none at 5.05 Å. The real crystal's pattern can be another.", "The remaining notes are on the crystal's structure and ground state.", "In our tests on oxides, the gap in r²SCAN with a U missed measured ones by 0.5 eV on average, and was about as often too wide as too narrow.", "r²SCAN+U can choose the wrong magnetic order, or give one to a crystal that really has none."], "values": {"is_altermagnet": true, "largest_spin_moment_within_a_sphere_μB": 2.49, "wave_type": "g", "mean_splitting_in_the_top_1_eV_of_filled_states_eV": 0.007, "mean_splitting_in_the_bottom_1_eV_of_empty_states_eV": 0.015, "largest_splitting_in_those_filled_states_eV": 0.041, "is_clearly_below_other_sorts_of_order": true, "best_other_order_less_best_altermagnet_meV_per_magnetic_atom": 1.6}, "structure": {"cell": {"a": 5.049, "c": 8.636}, "sites": [["Cr", "2b", 0, 0, 0], ["Ti", "2c", "1/3", "2/3", 0.25], ["Ta", "2d", "2/3", "1/3", 0.25], ["O", "12i", 0.0028, 0.3386, 0.1291]], "relaxed_in": "r²SCAN+U (U = 1 eV on Cr and 1.4 eV on Ti)", "starting_structure": "a calculated one from the Alexandria database"}, "ground_state": {"method": "r²SCAN+U", "program": "dft", "energy_above_hull_meV_per_atom": 106, "magnetic_order": "antiferromagnetic"}, "notes_on_the_results": {"notes": ["It is an altermagnet, of g-wave type. No translation or inversion takes one spin's atoms to the other's, but a twofold rotation does. So the two spins' bands are split, with a sign that changes across four surfaces through Γ. Of the orders that were searched, the best that isn't an altermagnet lies 1.6 meV per Cr higher. That compares the best order of each sort on the structure and k-points of the search's rougher runs, and so leaves out what each gains by relaxing. An order that alternates from cell to cell is no altermagnet. For each of the 3 distinct ways to double the cell, the one that is most like this order was also run, with no atom moved from this order's own relaxed structure. The lowest of those, which alternates across the (001) planes, lies 1.6 meV per Cr higher. The energy that is given for the best other order counts the lowest of the doubled cells too.", "The splittings leave out spin–orbit coupling, and are between each band and the same band of the other spin at its k-point. A mean splitting is over a mesh of 1,009 k-points that is skewed to keep off the planes where symmetry allows no splitting. The largest splitting found in the top 1 eV of the filled states is 0.041 eV, between −0.65 and −0.61 eV from the valence top, at a point near k = (0.24, −0.05, 0.09). Bands are paired in order of energy, which understates a splitting where they cross. Here k is in the reciprocal axes of the conventional cell.", "The remaining notes are on the crystal's structure and ground state.", "Another structure of this formula, one from the Materials Project in space group P4_2nm, lies 106 meV per atom below the crystal."]}, "run_times": {"this_property": ["r²SCAN+U single point with band energies, 2 runs (18 atoms, 320 k-points, bands at 252 k-points, spin-polarised): 24 to 26 s each on 16 vCPUs (AMD EPYC).", "r²SCAN+U single point, 4 runs (spin-polarised): from 10 s (18 atoms, 144 k-points) to 45 s (36 atoms, 72 k-points) on 16 vCPUs (AMD EPYC), summing to 93 s.", "Together these used 38 vCPU-minutes."]}}